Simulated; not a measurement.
{"series": "The residual resistivity of amorphous Ru–Si–O with Ru:Si about 3:2", "what_changes": "the share of O", "about": "These values are gathered from the members' own records, and the series may have further members that aren't given here. A pair of members is compared in the methods that have both. The methods disagree on it if two put it in opposite orders, each by more than any stated margin, and it's otherwise too close to tell if one is within that margin. Signs are counted likewise. A percentage is null where the mean size is within the margin. Agreement between methods doesn't show that they're right.", "quantities": [{"quantity": "the residual resistivity, in µΩ·cm", "methods_and_checks": ["The Kubo–Greenwood formula on plane-wave DFT in VASP, with our own extrapolation from an added scattering rate η to none, in three glasses of about 140 atoms that a learned potential quenched, with their atoms at rest after relaxations by a learned potential and then PBEsol. The cells' scatter leaves a value unsure by several per cent or more, in all the methods alike, so close members' order is unsure. We haven't tested the size of the glass's cell, or the speed of its quench. This method missed its lab check on glasses. r²SCAN (or PBEsol, for one with moments) was off by a factor of 1.5 on average, where our limit for passing is 1.35, against the measured resistivities of 14 amorphous alloys of transition metals with Si, Al or N. It was too low for 12 of them, and sevenfold too low for the richest in Si. It also put two of Ti with Si in the wrong order, among three pairs that differ only in composition. All were of two elements, only one had N, and none had Cu, Ru, Rh, Ir, B, C, O or two transition metals."], "members": [{"member": "10.0 at.% O", "note": "Its elements have begun to part, on the scale of the whole cell, so the value may depend on the cell's size.", "r²SCAN": 259.0, "PBEsol": 241.0, "LDA": 238.0}, {"member": "25.0 at.% O", "note": "Above about 300 µΩ·cm, localisation and the functionals' too small gaps matter, so the true value may be far higher. Its elements have begun to part, on the scale of the whole cell, so the value may depend on the cell's size.", "r²SCAN": 345.0, "PBEsol": 324.0, "LDA": 321.0}, {"member": "40.0 at.% O", "note": "Above about 300 µΩ·cm, localisation and the functionals' too small gaps matter, so the true value may be far higher. In our lab check, glasses with 65% of Si or more came out too low, by up to sevenfold. Its elements have begun to part, on the scale of the whole cell, so the value may depend on the cell's size.", "r²SCAN": 502.0, "PBEsol": 472.0, "LDA": 467.0}], "agreement": {"margin": 10.0, "all methods": {"on_each_member's_sign": {"agree": 3, "disagree": 0}, "on_each_pair's_order": {"agree": 3, "disagree": 0}}, "PBEsol against r²SCAN": {"on_each_member's_sign": {"agree": 3, "disagree": 0}, "on_each_pair's_order": {"agree": 3, "disagree": 0}, "mean_difference": -23.0, "mean_absolute_difference_as_percent_of_the_mean_size": 6.2, "mean_absolute_difference_in_changes_between_members_as_percent_of_their_mean_size": 4.9}, "LDA against r²SCAN": {"on_each_member's_sign": {"agree": 3, "disagree": 0}, "on_each_pair's_order": {"agree": 3, "disagree": 0}, "mean_difference": -26.7, "mean_absolute_difference_as_percent_of_the_mean_size": 7.2, "mean_absolute_difference_in_changes_between_members_as_percent_of_their_mean_size": 5.8}}}]}